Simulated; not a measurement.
{"formula": "HfCoP", "space_group": "Pnma", "property": "band gap", "method": {"name": "HSE06, without phonons or spin–orbit coupling, but for the values that name the coupling", "program": "dft", "known_error": "In our tests HSE06 closed several narrow gaps, of up to 0.3 eV, and an optical one of 0.75 eV. A zero can also be false where the real crystal has a lower symmetry."}, "values": {"band_gap_eV": 0.0, "band_gap_with_spin_orbit_eV": 0.0}, "structure": {"cell": {"a": 6.241, "b": 3.652, "c": 7.049}, "sites": [["Hf", "4c", 0.0199, 0.25, 0.1832], ["Co", "4c", 0.1382, 0.25, 0.5619], ["P", "4c", 0.273, 0.25, 0.8855]], "relaxed_in": "r²SCAN", "starting_structure": "a calculated one from the Materials Project"}, "ground_state": {"method": "r²SCAN", "program": "dft", "energy_above_hull_meV_per_atom": 0, "band_gap_eV": 0.0, "band_gap_with_spin_orbit_eV": 0.0, "magnetic_order": "none"}, "notes_on_the_results": {"notes": ["The valence and conduction bands overlap, by at least 0.29 eV.", "When HSE06 is made self-consistent with spin–orbit coupling, any gap is still under 0.05 eV."]}, "run_times": {"this_property": ["HSE06 single point with band energies (12 atoms, 108 k-points, bands at 7 k-points): 3.3 min on 16 vCPUs (AMD EPYC).", "HSE06+SOC single point with band energies (12 atoms, 108 k-points, bands at 2 k-points): 9.9 min on 32 vCPUs (AMD EPYC).", "Together these used 6.2 vCPU-hours."]}}